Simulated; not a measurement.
{"formula": "NiCu2Zn", "space_group": "P4/mmm", "property": "Seebeck coefficient against doping and temperature", "of": {"carriers": "electrons"}, "method": {"name": "Boltzmann equation at a constant relaxation time, on r²SCAN's bands with spin–orbit coupling", "program": "The DFT code and BoltzTraP2 26.3.1", "known_error": "In our tests on six undoped semimetals at 300 K, it had the wrong sign in four, and missed the measured coefficients by 9 to 177 μV/K. In later tests with the DFT code on ScAs and WSi₂, whose bands overlap by over 1 eV, it had the right signs, and missed their small coefficients by up to 7 μV/K. Our only test on a doped crystal whose bands overlap by over 0.1 eV in r²SCAN was Cu₃SbSe₄, which is really a semiconductor, and there it missed measured coefficients by up to 340 μV/K."}, "notes": ["Each mass is that of one parabolic band with as many electrons and the same conductivity or Seebeck coefficient. Those are of the electrons alone, and count the undoped crystal's own among them.", "The values without an axis are for grains of all orientations side by side.", "While one sign of carrier conducts, the coefficient depends on how the relaxation time changes with energy, and not on its length. The second set of values has scattering in proportion to the density of states, which in doped crystals missed measurements by more, nearly always falling short, and sometimes had the wrong sign. Among undoped semimetals it had the measured sign in CoSi, NbP, NbAs, TaAs and ScAs, but on r²SCAN's bands not in Fe₂VAl.", "Doping only moves the Fermi level in the static crystal's bands, which is crude at 10²¹ per cm³. Phonon drag and polarons are left out, and whether the crystal can be so doped or so heated isn't calculated."], "caution": "Some of these results are doubtful; see the notes after them.", "structure": {"cell": {"a": 3.543, "c": 3.665}, "sites": [["Ni", "1a", 0, 0, 0], ["Cu", "2e", 0, 0.5, 0.5], ["Zn", "1c", 0.5, 0.5, 0]], "relaxed_in": "r²SCAN", "starting_structure": "a measured one from the Crystallography Open Database"}, "values": {"seebeck_coefficient_microvolt_per_K": null}, "ground_state": {"method": "r²SCAN", "program": "dft", "energy_above_hull_meV_per_atom": 6, "magnetic_order": "none"}, "notes_on_the_results": {"notes": ["The interpolation misses further points by about 22 meV, which is more than our check allows. So the figures are only a guide, and aren't counted as this crystal's values.", "The undoped crystal's own electrons and holes change the coefficient by 10 μV/K or more up to 10²¹ per cm³ at 300 K, up to 10²¹ at 600 K and up to 10²¹ at 900 K, and the second set's often at heavier doping and lower temperature too. Those values hang on the overlap, and on giving electrons and holes the same relaxation time.", "The bands have an overlap of 1.99 eV, against an overlap of 1.96 eV without spin–orbit coupling. A narrow gap or an overlap can change much with the method, and these results with it.", "Within 0.3 eV of their bottom, the conduction bands have minima at A (one valley). Valleys with a barrier of under 15 meV between them count as one.", "BoltzTraP2 interpolated the bands from 655 k-points that symmetry leaves distinct, and misses further points in and around the overlap by about 22 meV.", "If the real crystal has a gap, even HSE06 may leave it too narrow or closed, since the structure was relaxed without one, which can move the bonds that set it.", "The undoped values hang on the overlap, and the coefficient above all on the assumption that electrons and holes have the same relaxation time.", "The highest power factor is sought among the dopings of 10¹⁷ to 10²¹ per cm³ that give the coefficient the carriers' own sign, and leave the Fermi level within 0.5 eV of the overlap. At 300, 600 and 900 K it is still rising at one of those limits. At 300, 600 and 900 K its coefficient is under 100 μV/K in size, so the carriers' own conduction of heat would leave a poor thermoelectric."]}, "run_times": {"this_property": ["r²SCAN+SOC single point with band energies, 2 runs (4 atoms, 1,024 k-points): 18 s (bands at 53 k-points) and 22 s (bands at 90 k-points) on 4 vCPUs (AMD EPYC).", "r²SCAN+SOC single point with band energies, 2 runs (4 atoms, 1,024 k-points): 14 s (bands at 295 k-points) and 16 s (bands at 257 k-points) on 16 vCPUs (AMD EPYC).", "BoltzTraP2, band interpolation and Boltzmann transport (4 atoms, 10 bands, 655 irreducible k-points): 62 s on 4 vCPUs (Intel Xeon).", "BoltzTraP2, band interpolation and search for valleys (4 atoms, 10 bands, 655 irreducible k-points): 46 s on 4 vCPUs (Intel Xeon).", "Together these used 18 vCPU-minutes."]}}